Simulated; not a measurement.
{"formula": "ThMn2Ge2", "space_group": "I4/mmm", "property": "magnetocrystalline anisotropy and orbital moments", "method": {"name": "r²SCAN with spin–orbit coupling, in the projected form, by second variation, summed by tetrahedra", "program": "dft", "known_error": "On 20 ferromagnetic metals in our tests, given their measured structures and orders, it had the measured easy direction for 16 and the anisotropy constant within a factor of two for 10, but another order can reverse its sign. r²SCAN has no unique form for spins that can tilt. On 60 random magnets with small cells, in the DFT code but with smearing, older PAW data and coarser k-meshes, the spin–orbit part in its multicollinear form, which we trust less, differed from the projected form's by a median of 21%, and had the other sign for 6. In the projected form, second variation came within 10% of self-consistent runs for 56 of the 58 of those that had both."}, "notes": ["In the calculated order, spins are opposed in all of the Mn–Mn pairs at 2.91 Å and in none at 4.12 Å. The real crystal's pattern can be another.", "With so heavy an element, second variation can be a third off a self-consistent result.", "The anisotropy is for 0 K, and includes the dipolar energy. We haven't tested the orbital moments against measurements.", "The remaining notes are on the crystal's structure and ground state.", "r²SCAN can give a metal moments that are too large, or that the real one lacks, and can choose the wrong order.", "r²SCAN's large moments on Mn made several metals' volumes over 5% too large in our tests."], "values": {"anisotropy_constant_MJ_per_m3": 1.94, "anisotropy_energy_meV_per_magnetic_atom": 0.57, "easy_axis": "c", "direction_is_clear_of_the_k_point_error": true, "orbital_moments_μB": {"spins along c": {"Mn": 0.004}, "spins along a": {"Mn": 0.013}}}, "structure": {"cell": {"a": 4.115, "c": 11.139}, "sites": [["Th", "2a", 0, 0, 0], ["Mn", "4d", 0, 0.5, 0.25], ["Ge", "4e", 0, 0, 0.3827]], "relaxed_in": "r²SCAN", "starting_structure": "a calculated one from the Materials Project"}, "ground_state": {"method": "r²SCAN", "program": "dft", "energy_above_hull_meV_per_atom": 0, "magnetic_order": "antiferromagnetic"}, "notes_on_the_results": {"notes": ["Spin–orbit coupling is added to the collinear state by second variation. In r²SCAN the spin moments within atomic spheres are Mn ±3.61 μB.", "The easy axis is c. Spins at right angles to it, along a, cost 0.57 meV per magnetic atom more, so K = 1.94 MJ/m³, to within about 0.03 from the k-points and how they are summed.", "In meV per magnetic atom, the energy along a less that along c is made of +0.50 from spin–orbit coupling in second variation with smearing, +0.01 from removing the smearing and +0.06 from the dipolar fields between the atoms (without a sample's shape). Half the change in each element's spin–orbit energy is Th +0.22, Mn +0.13, Ge +0.09. That splits what two elements cause together equally between them, and would add up to the first part if second order were exact.", "Orbital moments are means over a site's atoms, projected on orthogonalised (Löwdin) atomic orbitals, in second variation, and positive where parallel to the atom's spin.", "The dipolar part is summed over the spin density of the run without spin–orbit coupling. It leaves out each atom's field on itself, taking an atom to be all the points that lie nearest to it.", "In its projected form, r²SCAN sees the spin density only along the direction that is being tested, so a tilt of the spins away from that direction has no exchange field.", "The finest k-mesh has 1,600 points. The directions' energies are summed on it by tetrahedra, which have no smearing but converge more slowly with the k-mesh. The density, the spin and orbital moments and the elements' shares have a Gaussian smearing of 0.1 eV. The PAW data and the cutoff, of 528 eV, are the defaults of the DFT code."]}, "run_times": {"this_property": ["r²SCAN single point (10 atoms, 200 k-points, spin-polarised): 27 s on 4 vCPUs (Intel Xeon).", "NumPy and SciPy, dipolar sum over the spin density: 8 s on 4 vCPUs (Intel Xeon).", "r²SCAN single point with force-theorem magnetic anisotropy, continued from the converged state (10 atoms, 200 k-points, 1,600-point k-mesh for the non-self-consistent bands, spin-polarised): 3.4 min on 4 vCPUs (Intel Xeon).", "Together these used 16 vCPU-minutes."]}}